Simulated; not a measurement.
{"formula": "CaGa2Sb2O7", "space_group": "R32", "property": "lattice thermal conductivity", "of": {"temperature_K": 600}, "method": {"name": "the phonons' Boltzmann equation with three-phonon, four-phonon and isotope scattering, and wave-like tunnelling between branches, on forces from r²SCAN", "program": "The DFT code, phono3py 4.13 and FourPhonon 1.3, with our own scripts for the force constants", "known_error": "In our tests near 300 K, some in PBEsol, crystals that were too anharmonic for this method or had imaginary modes came out at 0.3 to 4 times the measured value."}, "notes": ["The crystal is taken as perfectly ordered, and any mixing of its elements on one kind of site, as in a solid solution, would usually lower the conductivity, and greatly if their masses differ widely.", "An element's sites are numbered in the order in which the structure lists them.", "Wavevectors q are in the reciprocal axes of the conventional cell.", "The values leave out spin–orbit coupling.", "The remaining notes are on the crystal's structure and ground state.", "The gap in r²SCAN is typically 20 to 30% too narrow, by our tests."], "caution": "Some of these results are doubtful; see the notes after them.", "structure": {"cell": {"a": 5.334, "c": 23.166}, "sites": [["Ca", "3a", 0, 0, 0], ["Ga", "6c", 0, 0, 0.4221], ["Sb", "6c", 0, 0, 0.2237], ["O", "3b", 0, 0, 0.5], ["O", "18f", 0.0115, 0.6446, 0.9361]], "relaxed_in": "r²SCAN", "starting_structure": "a calculated one, made by putting other elements into a structure from the Materials Project or the Crystallography Open Database and relaxing it with the learned potential PET-OMat"}, "values": {"conductivity_W_per_m_K": null}, "ground_state": {"method": "r²SCAN", "program": "dft", "energy_above_hull_meV_per_atom": 56, "magnetic_order": "none"}, "notes_on_the_results": {"notes": ["The conductivity isn't settled, since at 600 K the calculated widths of its phonons are on average 32.7% of their frequencies, counting none as over 100%, and we trust this perturbation theory only up to 8%. Without four-phonon scattering, whose calculated rates are unsure once they are so high, the mean width would be 8.1%. The fitted force constants give no imaginary phonon.", "The solution itself came to 0.70 W/(m K), as a mean over directions. That and the figures below may be far off, and count as no values. In our tests, crystals that were too anharmonic mostly came out at 0.4 to 0.9 times their measured conductivities, but CuI at 4 times. The force constants were fitted to the forces in 118 randomly displaced supercells, with Born charges found by perturbation theory with r²SCAN.", "By direction, the solution came to 0.71 W/(m K) in the plane of a and b, and 0.69 along c.", "The heat capacity is 2.42 MJ/(m³ K). In displacements as large as classical thermal motion's, the cubic forces are 25% of the harmonic ones. The strongest bonds set that figure, which says little of a loosely held atom. Over all the modes, most of which carry little heat, the phonons' widths are on average 32.7% of their frequencies, and would be 8.1% without four-phonon scattering. Four-phonon collisions make 56% of the scattering of those that carry the heat.", "Half of the heat is carried by phonons below 220 cm⁻¹, and nine tenths below 676, in a spectrum that reaches 894 and whose widest gap runs from 307 to 515. Half is carried by free paths of over 0.26 nm, in modes that hold 5.8% of the heat capacity. Half is carried by phonons that are faster than 1.6 km/s, and half by those that live longer than 0.19 ps. These medians follow whichever modes still carry the heat, so more scattering can raise them.", "By frequency, in steps of 100 cm⁻¹ from zero, the shares of the heat are 33, 14, 18, 0, 0, 8 and 27%. By branch, counted from the lowest at each wavevector, the first 6 carry 11, 10, 4, 2, 3 and 3%, and the other 30 together 68%.", "These are the 8 modes with the largest shares of the heat on this mesh of 729 wavevectors, each with its number of equivalent wavevectors, its frequency, speed and lifetime, and their joint share: branch 2 at q = (1/9, 0, 0), ×6, 18 cm⁻¹, 2.5 km/s, 1.5 ps, 3.4%; branch 1 at q = (1/9, 0, 0), ×6, 14 cm⁻¹, 1.9 km/s, 1.6 ps, 2.2%; branch 1 at q = (0, 0, 1/3), ×2, 6 cm⁻¹, 1.9 km/s, 5.7 ps, 1.4%; branch 33 at q = (1/9, 0, 2/3), ×6, 658 cm⁻¹, 6.0 km/s, 0.23 ps, 1.3%; branch 1 at q = (1/9, 0, 1/3), ×6, 17 cm⁻¹, 2.0 km/s, 1.0 ps, 1.2%; branch 33 at q = (0, 1/9, 2/3), ×6, 659 cm⁻¹, 6.3 km/s, 0.19 ps, 1.2%; branch 33 at q = (0, 1/9, 1/3), ×6, 682 cm⁻¹, 5.0 km/s, 0.29 ps, 1.1%; branch 33 at q = (1/9, 0, 1/3), ×6, 680 cm⁻¹, 4.8 km/s, 0.29 ps, 1.1%. The modes nearest Γ also stand for the longer waves that the mesh misses, so their shares, and those of the lowest frequencies, depend on the mesh. The four-phonon rates are sampled at random, so the lifetime and share of a mode that is scattered mostly that way can be far off.", "It would be 72% higher without four-phonon scattering, the same with one isotope of each element, and the same by relaxation times, which treat every collision as resisting the flow. Tunnelling between modes gives 86% of it, or 0.60 W/(m K), which is left out of the shares of the heat above. In grains of 100 nm, whose walls scatter every phonon, it is 0.70 W/(m K), or 100% as much. That includes 0.60 W/(m K) of tunnelling, which was calculated again with the walls' scattering added to the modes' widths. Of the heat in those grains, tunnelling aside, half is carried below 221 cm⁻¹ and nine tenths below 676, and the lowest three branches carry 24%. With tunnelling, the conductivity within such a grain is 0.71 W/(m K) along a, 0.71 along b and 0.69 along c. Tunnelling isn't calculated again for the mean values without four-phonon scattering and with one isotope of each element, but is held at 0.60 W/(m K).", "By the fitted force constants, the lowest optical mode at Γ is 40 cm⁻¹, moving the atoms mostly perpendicular to c, with 52% of its kinetic energy on O (33% on O2 and 19% on O1), 29% on Sb and 19% on Ga; and the lowest mode of the waves that double the cell, at q = (0, 0, 3/2), is 27 cm⁻¹, moving the atoms mostly perpendicular to c, with 55% of its kinetic energy on Sb, 21% on O (21% on O2) and 19% on Ga. Under 40 cm⁻¹ the fit can be off by tens of cm⁻¹, and can hide a weak instability. A mode can be low because its atoms are heavy, so these shares needn't show which atom is held most loosely.", "At 600 K its phonons are strongly damped. Heat then also shifts their frequencies, which is left out, and can change the value by a third or more.", "A separate calculation of its harmonic spectrum, by frozen waves, found no imaginary mode at its own wavevectors."]}, "run_times": {"this_property": ["Drawing of randomly displaced supercells: 2 s on 4 vCPUs (Intel Xeon).", "r²SCAN single point, 56 runs: from 11 s (36 atoms, 6 k-points) to 44 s (60 atoms, 4 k-points) on 4 vCPUs, summing to 19 min.", "r²SCAN single point, 66 runs: from 6 s (60 atoms, 8 k-points) to 13 s (60 atoms, 6 k-points) on 16 vCPUs (AMD EPYC), summing to 9.3 min.", "r²SCAN DFPT permittivity and Born charges with their ground state (12 atoms, 49 k-points, further k-points of its own for the field's response): 11 s on 16 vCPUs (AMD EPYC).", "phono3py and FourPhonon, phonon Boltzmann transport with three-phonon scattering and randomly sampled four-phonon processes, after a fit of force constants to given forces (12 atoms, 729 three-phonon q-points): 3.6 min on 16 vCPUs (AMD EPYC).", "Together these used 4.8 vCPU-hours."]}}